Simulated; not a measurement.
{"formula": "TiWMnFe", "space_group": "F-43m", "property": "optical response and colour of a metal", "method": {"name": "r²SCAN", "program": "dft", "known_error": "In our tests on 21 metals, its reflectance near 633 nm missed the measured one by 4 percentage points in the median, but by 19 to 28 in copper, TiN and AuAl₂, and in an earlier test by 38 in VN."}, "notes": ["The spectrum is that of independent particles, without local fields or spin–orbit coupling. The free electrons' damping isn't calculated, but taken as 0.1 eV. The transitions between bands are smeared by 0.1 eV, and their lifetimes, which would smooth peaks and dips, are left out.", "A reflectance is a flat surface's at normal incidence, and the colour is that of its mirror reflection in daylight. They and ε are means over polarisations. The film is free-standing and has that mean ε, and the sunlight is AM1.5G. The sphere is far smaller than the wavelength, and a value for a range is a mean over photon energy.", "These are the figures of the magnetic order that is given, and can change much with that order. The plasma energy and colour can be far off if the moments are false. Its magnetic order, with its orbitals, has less symmetry than the structure, and so adds to any difference between polarisations. Domains, or warmth, would average that part out.", "The lowest plasmon is taken as the first energy at which ε₁ rises through zero with an ε₂ under 2, or under 5 if that zero is sharp. The strongest peak of energy loss can lie far higher. Over 8 eV ε₁ often grazes zero, so the plasmon can be many eV wide, and another zero could have counted. Its energy hasn't been tested against measurement.", "The remaining notes are on the crystal's structure and ground state.", "r²SCAN puts the magnetic metals Cr, Fe and Co too low in energy beside many of their compounds, so one that has been made can seem unstable, most of all where that element is among its competing phases.", "r²SCAN can give a metal moments that are too large, or that the real one lacks, and can choose the wrong order."], "structure": {"cell": {"a": 5.946}, "sites": [["Ti", "4a", 0, 0, 0], ["W", "4b", 0.5, 0.5, 0.5], ["Mn", "4c", 0.25, 0.25, 0.25], ["Fe", "4d", 0.75, 0.75, 0.75]], "relaxed_in": "r²SCAN", "starting_structure": "a calculated one from the Alexandria database"}, "values": {"unscreened_plasma_energy_of_free_electrons_eV": 3.64, "lowest_plasmon_eV": 10.97, "interband_onset_eV": null, "reflectance_percent": {"450 nm": 57, "550 nm": 63, "633 nm": 61, "650 nm": 61}, "permittivity_at_633_nm": {"ε1": 13, "ε2": 42}, "interband_ε2": {"0.5 eV": 71, "0.75 eV": 50, "1 eV": 29, "1.25 eV": 30, "1.5 eV": 33, "2 eV": 42, "3 eV": 26, "5 eV": 17}, "colour_CIELAB": {"L*": 83, "a*": -2, "b*": 4, "C*": 5}, "sunlight_absorbed_by_an_opaque_piece_percent": 40, "daylight_through_a_10_nm_film_percent": 10, "width_of_hyperbolic_range_eV": null, "absorption_of_a_small_sphere_in_water_um2_per_um3": {"400 to 700 nm": 8.3, "700 to 1350 nm": 3.2}, "mean_interband_ε2_from_800_to_2500_nm": 40}, "ground_state": {"method": "r²SCAN", "program": "dft", "energy_above_hull_meV_per_atom": 124, "magnetic_order": "antiferromagnetic"}, "notes_on_the_results": {"notes": ["The free electrons' plasma energy is 3.64 eV (3.7 along b, 3.7 along a and 3.5 along c). The mean ε₁ first rises through zero at 0.91 eV, but with an ε₂ of 36 that is too damped to count as a plasmon. The lowest zero that is sharp, or has little loss, is the plasmon at 10.97 eV.", "Up to 8 eV, the mean ε₂ of the transitions between bands has a local peak of 43 at 2.0 eV. It is already over 1 at 0.3 eV, the lowest energy that is looked at, so no onset is given. A clear window, in which it stays under 1 just above the plasmon, is looked for only where the plasmon lies under 5 eV.", "The absorption of a small sphere of it in water has no strong, clear peak between 0.5 and 5 eV, but rises to 28 μm² per μm³ by 5 eV. The sphere's plasmon needs ε₁ near −3.5 and a small ε₂.", "From 2.66 eV to 3.06 eV, ε₁ is negative for one polarisation and positive for another, and that is the widest of several such stretches. But to count as hyperbolic it has to be larger in size than ε₂ in both, and no such range is 0.05 eV wide. Within that stretch it comes nearest at 2.94 eV, where ε is −1.5 + 27i along c and 1.5 + 26i along b.", "The order of its spins splits polarisations that the structure makes alike, so its contrast between polarisations and any hyperbolic range may owe something to that order, and aren't given as values."]}, "run_times": {"this_property": ["r²SCAN single point with independent-particle optics (8 atoms, 2,048 k-points, 133 bands, k·p interpolation between the k-points, spin-polarised): 4.2 min on 16 vCPUs (Intel Xeon)."]}}